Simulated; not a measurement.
{"material": "amorphous Be₂Y₂O₅ on monolayer WSe₂", "family": "amorphous insulators on monolayer channels", "design": {"channel": "WSe2", "host": "Be", "guest": "Y", "share": 0.5, "nitrogen": 0}, "what": "one cell of amorphous Be₂Y₂O₅", "formula": "Be26Y26O65", "method": "Quenched from the melt with the learned potential PET-MAD, which also gave the vibrations, and relaxed with its cell in r²SCAN (our DFT code). The gap with vibrations is from one snapshot, so its difference from the gap at rest is noisy. A gap is at Γ. It passes over one filled level for every 20 anions, and up to as many empty ones that are spread over fewer than ten atoms. The optical permittivity is from r²SCAN in VASP.", "check_against_measurements": {"summary": "This method failed its check, against 20 barriers for holes by photoemission on MoS₂ and WS₂ of one or more layers. A change of insulator was 1.31 eV off (root mean square), where 0.5 was allowed and predicting no change gives 1.28. The values were 1.0 eV off, and the worst, one each of TiO₂ and ZnO, 2.5 eV. Three changes of channel on silica were 0.95 eV off, against 0.57. Six conduction edges by internal photoemission were from 0.4 eV too low to 1.4 eV too high. These figures are from before hydrogen was tethered to the anions in the melt. The channel's gap, which the barrier for electrons subtracts, is unchecked, as are the density, the permittivity and the bonds.", "properties": {}}, "caveats": ["By our own rule, a cell is partly crystallised if its cations' strongest Bragg peak is over half a perfect crystal's. Glassy ones have 0.15 to 0.4 of it, and some lie between.", "The hybrid's gaps of these glasses can miss those of real films by about 2 eV either way. Silica's is 9.9 eV against a measured 8.9 (Afanas'ev and Stesmans, 2000)."], "quench_ps": 14.1, "partly_crystallised": false, "density_g_cm3": 4.443, "optical_permittivity_zz": 3.495, "gap_ev": {"r2scan": 4.896, "hse06": 5.924, "dielectric_dependent_pbe0": 7.0, "dielectric_dependent_pbe0_with_vibrations": 6.637}, "cations": {"Be": {"anions_around": 3.731, "median_bond_angstrom": 1.626}, "Y": {"anions_around": 7.0, "median_bond_angstrom": 2.326}}, "largest_force_left_ev_angstrom": 0.023, "structure_from_learned_potential": {"lattice_angstrom": [[11.042, 0.0, 0.0], [0.0, 11.042, 0.0], [0.0, 0.0, 11.042]], "sites_fractional": [["O", 0.7546, 0.3587, 0.7707], ["O", 0.089, 0.7744, 0.4675], ["O", 0.8498, 0.835, 0.4847], ["Y", 0.6553, 0.8766, 0.4346], ["Be", 0.3976, 0.0786, 0.4234], ["O", 0.5056, 0.5681, 0.677], ["O", 0.6331, 0.1344, 0.8388], ["Be", 0.5122, 0.7408, 0.9708], ["Y", 0.7976, 0.0588, 0.7431], ["Be", 0.0234, 0.7548, 0.3381], ["O", 0.5114, 0.7671, 0.2775], ["Be", 0.4499, 0.7051, 0.1586], ["Be", 0.8078, 0.8349, 0.6235], ["O", 0.7921, 0.1954, 0.5849], ["Be", 0.4799, 0.5646, 0.8169], ["O", 0.2759, 0.7541, 0.6185], ["Be", 0.1493, 0.6587, 0.7816], ["Y", 0.1255, 0.433, 0.9343], ["Be", 0.2931, 0.2408, 0.8875], ["Be", 0.8202, 0.6927, 0.4869], ["O", 0.9051, 0.8777, 0.7194], ["O", 0.1207, 0.375, 0.1243], ["O", 0.7, 0.9121, 0.2354], ["O", 0.7271, 0.6497, 0.3771], ["Be", 0.4259, 0.7742, 0.3878], ["Y", 0.0908, 0.8852, 0.6469], ["O", 0.0538, 0.6252, 0.0004], ["O", 0.8453, 0.1014, 0.1513], ["O", 0.085, 0.1318, 0.2561], ["O", 0.6258, 0.3477, 0.0951], ["O", 0.2252, 0.5457, 0.8062], ["Be", 0.6875, 0.9197, 0.9647], ["O", 0.9486, 0.1798, 0.8022], ["Y", 0.8697, 0.4914, 0.3426], ["Y", 0.2551, 0.1607, 0.6471], ["O", 0.4118, 0.8901, 0.7305], ["Y", 0.4949, 0.9767, 0.1997], ["Y", 0.3065, 0.5231, 0.6243], ["O", 0.4141, 0.4506, 0.4681], ["O", 0.2921, 0.7812, 0.3684], ["O", 0.0422, 0.6646, 0.6917], ["O", 0.143, 0.0359, 0.7535], ["O", 0.7786, 0.4299, 0.5341], ["O", 0.7426, 0.6896, 0.613], ["Y", 0.7061, 0.1696, 0.0319], ["Be", 0.4337, 0.3505, 0.3609], ["Y", 0.9137, 0.7622, 0.8879], ["O", 0.1631, 0.8926, 0.1153], ["O", 0.5768, 0.3677, 0.3354], ["O", 0.427, 0.6887, 0.8577], ["O", 0.3349, 0.0666, 0.2899], ["Y", 0.5355, 0.3016, 0.7821], ["Y", 0.2321, 0.7318, 0.0321], ["Be", 0.9595, 0.641, 0.1199], ["Y", 0.4572, 0.0047, 0.8912], ["O", 0.6887, 0.9197, 0.6382], ["Y", 0.6435, 0.1874, 0.4349], ["O", 0.8573, 0.315, 0.9876], ["Y", 0.1807, 0.4936, 0.2886], ["O", 0.0268, 0.3729, 0.3496], ["O", 0.9828, 0.8833, 0.2977], ["Be", 0.6595, 0.3078, 0.2328], ["Be", 0.2, 0.0029, 0.0357], ["O", 0.6168, 0.8176, 0.9025], ["Be", 0.7389, 0.3225, 0.6256], ["O", 0.3438, 0.3603, 0.251], ["O", 0.7972, 0.3109, 0.2876], ["O", 0.5659, 0.6374, 0.0761], ["O", 0.3289, 0.0585, 0.0387], ["O", 0.1805, 0.5768, 0.4816], ["O", 0.9315, 0.6038, 0.4966], ["O", 0.0886, 0.0767, 0.9935], ["Y", 0.4485, 0.448, 0.0894], ["O", 0.485, 0.7931, 0.5162], ["Be", 0.0575, 0.6452, 0.5368], ["Be", 0.0467, 0.2789, 0.737], ["Be", 0.915, 0.947, 0.4153], ["Y", 0.9632, 0.9559, 0.1107], ["O", 0.1937, 0.7833, 0.8372], ["O", 0.8064, 0.0512, 0.3881], ["Be", 0.8815, 0.3073, 0.8432], ["Y", 0.8731, 0.5307, 0.6839], ["O", 0.8183, 0.9556, 0.9379], ["Be", 0.4408, 0.3259, 0.5512], ["O", 0.3623, 0.339, 0.6681], ["Be", 0.2237, 0.7222, 0.4756], ["O", 0.5308, 0.0217, 0.4103], ["O", 0.323, 0.3283, 0.9905], ["O", 0.163, 0.2523, 0.8343], ["Be", 0.753, 0.0501, 0.2524], ["Y", 0.5785, 0.7642, 0.7098], ["O", 0.3343, 0.606, 0.1538], ["Be", 0.0805, 0.1189, 0.8549], ["O", 0.5966, 0.0039, 0.0321], ["O", 0.5324, 0.4654, 0.897], ["Y", 0.9584, 0.2686, 0.1711], ["O", 0.3068, 0.9954, 0.5241], ["O", 0.9861, 0.4016, 0.791], ["Y", 0.1737, 0.9597, 0.3488], ["O", 0.4228, 0.8157, 0.0608], ["Y", 0.7355, 0.4785, 0.9783], ["O", 0.5859, 0.3201, 0.5914], ["Y", 0.7148, 0.7192, 0.1873], ["O", 0.8022, 0.6156, 0.8518], ["Be", 0.3231, 0.78, 0.7668], ["O", 0.0279, 0.0143, 0.4922], ["Y", 0.9633, 0.2017, 0.4634], ["Be", 0.3724, 0.8732, 0.5857], ["O", 0.887, 0.7682, 0.0858], ["O", 0.6325, 0.1502, 0.2296], ["O", 0.0305, 0.639, 0.2548], ["Y", 0.6026, 0.517, 0.4967], ["O", 0.836, 0.5501, 0.1426], ["O", 0.0874, 0.2599, 0.6029], ["O", 0.4143, 0.2206, 0.4594], ["O", 0.3843, 0.1654, 0.8134], ["Y", 0.2524, 0.2083, 0.1627]]}, "structure_after_r2scan": {"lattice_angstrom": [[10.961, 0.026, -0.142], [0.026, 11.06, 0.09], [-0.142, 0.09, 11.058]], "sites_fractional": [["O", 0.7537, 0.358, 0.768], ["O", 0.0886, 0.7751, 0.4704], ["O", 0.8517, 0.8344, 0.4863], ["Y", 0.6555, 0.8757, 0.4339], ["Be", 0.3975, 0.0793, 0.4218], ["O", 0.5081, 0.5625, 0.6765], ["O", 0.6336, 0.1331, 0.8355], ["Be", 0.5147, 0.7394, 0.9684], ["Y", 0.7977, 0.0587, 0.7439], ["Be", 0.0244, 0.7559, 0.3389], ["O", 0.5078, 0.7685, 0.2751], ["Be", 0.4503, 0.7049, 0.1551], ["Be", 0.8096, 0.8356, 0.6236], ["O", 0.7909, 0.1952, 0.5845], ["Be", 0.4823, 0.5623, 0.8156], ["O", 0.2798, 0.7522, 0.6184], ["Be", 0.1543, 0.657, 0.7809], ["Y", 0.1279, 0.4322, 0.9354], ["Be", 0.2944, 0.24, 0.8902], ["Be", 0.8204, 0.6926, 0.4861], ["O", 0.907, 0.8757, 0.7225], ["O", 0.1184, 0.3765, 0.1251], ["O", 0.6995, 0.9125, 0.2354], ["O", 0.7265, 0.6509, 0.3757], ["Be", 0.4243, 0.7739, 0.3855], ["Y", 0.0919, 0.8828, 0.6511], ["O", 0.0516, 0.6255, 0.0006], ["O", 0.844, 0.1031, 0.1543], ["O", 0.0831, 0.1344, 0.2618], ["O", 0.6287, 0.3473, 0.0953], ["O", 0.2305, 0.5433, 0.8079], ["Be", 0.6894, 0.9225, 0.9651], ["O", 0.9481, 0.1817, 0.8044], ["Y", 0.8679, 0.4904, 0.3453], ["Y", 0.2507, 0.1581, 0.6512], ["O", 0.4154, 0.8896, 0.7284], ["Y", 0.4914, 0.9782, 0.1967], ["Y", 0.3066, 0.5196, 0.624], ["O", 0.4107, 0.4505, 0.4637], ["O", 0.2889, 0.7829, 0.3683], ["O", 0.0453, 0.6625, 0.6908], ["O", 0.1423, 0.0332, 0.7628], ["O", 0.7776, 0.4305, 0.5337], ["O", 0.7422, 0.6894, 0.61], ["Y", 0.705, 0.1701, 0.0299], ["Be", 0.4331, 0.3501, 0.3577], ["Y", 0.9108, 0.7602, 0.891], ["O", 0.16, 0.8934, 0.1084], ["O", 0.576, 0.3707, 0.3302], ["O", 0.4348, 0.688, 0.8515], ["O", 0.3323, 0.0655, 0.2891], ["Y", 0.5358, 0.3021, 0.7784], ["Y", 0.2289, 0.7326, 0.0329], ["Be", 0.9592, 0.6414, 0.1226], ["Y", 0.4546, 0.0009, 0.891], ["O", 0.6901, 0.9189, 0.6376], ["Y", 0.6417, 0.1869, 0.4338], ["O", 0.8562, 0.3159, 0.987], ["Y", 0.1821, 0.492, 0.2914], ["O", 0.0283, 0.3746, 0.3497], ["O", 0.982, 0.8853, 0.2987], ["Be", 0.6601, 0.306, 0.2328], ["Be", 0.2, 0.0061, 0.0354], ["O", 0.6224, 0.8172, 0.9053], ["Be", 0.7377, 0.3221, 0.624], ["O", 0.3418, 0.3601, 0.2479], ["O", 0.7982, 0.3066, 0.2953], ["O", 0.5659, 0.6364, 0.0763], ["O", 0.331, 0.0576, 0.0402], ["O", 0.1801, 0.5776, 0.482], ["O", 0.9317, 0.6027, 0.4969], ["O", 0.0906, 0.0904, 0.0018], ["Y", 0.4496, 0.4467, 0.092], ["O", 0.4859, 0.7919, 0.5145], ["Be", 0.0582, 0.6455, 0.5385], ["Be", 0.0447, 0.2801, 0.7384], ["Be", 0.9153, 0.9469, 0.417], ["Y", 0.9617, 0.959, 0.1105], ["O", 0.2002, 0.7804, 0.835], ["O", 0.8047, 0.0498, 0.3901], ["Be", 0.8798, 0.3086, 0.8431], ["Y", 0.872, 0.5315, 0.6836], ["O", 0.8204, 0.9604, 0.9391], ["Be", 0.439, 0.324, 0.5462], ["O", 0.3605, 0.3334, 0.661], ["Be", 0.2238, 0.7226, 0.4765], ["O", 0.5302, 0.0212, 0.4088], ["O", 0.3214, 0.3274, 0.9931], ["O", 0.1639, 0.2527, 0.8333], ["Be", 0.7512, 0.0505, 0.2535], ["Y", 0.5824, 0.7626, 0.7102], ["O", 0.3358, 0.6061, 0.152], ["Be", 0.0807, 0.1225, 0.8593], ["O", 0.597, 0.0039, 0.0314], ["O", 0.532, 0.4619, 0.8982], ["Y", 0.9568, 0.2717, 0.1729], ["O", 0.3081, 0.9976, 0.5251], ["O", 0.9858, 0.4022, 0.7925], ["Y", 0.172, 0.9633, 0.3543], ["O", 0.4223, 0.8146, 0.0528], ["Y", 0.7347, 0.4798, 0.9794], ["O", 0.5852, 0.3196, 0.5882], ["Y", 0.7148, 0.7215, 0.1864], ["O", 0.799, 0.6151, 0.8496], ["Be", 0.3295, 0.7767, 0.7658], ["O", 0.0281, 0.0145, 0.4961], ["Y", 0.9585, 0.2017, 0.4616], ["Be", 0.3742, 0.8726, 0.5847], ["O", 0.8863, 0.7692, 0.0865], ["O", 0.6311, 0.1507, 0.2283], ["O", 0.0317, 0.6419, 0.2563], ["Y", 0.5998, 0.5182, 0.495], ["O", 0.8366, 0.55, 0.1442], ["O", 0.0824, 0.26, 0.6047], ["O", 0.4172, 0.2218, 0.4517], ["O", 0.3851, 0.1667, 0.8168], ["Y", 0.2483, 0.2079, 0.1619]]}, "run_times": ["r²SCAN and HSE06 on the channel in our DFT code, 2 runs (3 to 12 atoms): 24 to 45 s each on 16 vCPUs (AMD EPYC, Intel Xeon).", "melt, quench and vibrations of the glass with PET-MAD, 6 runs (117 atoms): 1,626 to 2,444 s each on 4 vCPUs (AMD EPYC).", "r²SCAN relaxation of the glass in our DFT code, 6 runs (117 atoms): 111 to 686 s each on 16 vCPUs (AMD EPYC, Intel Xeon).", "levels of the glass in our DFT code, once with HSE06 and twice with dielectric-dependent PBE0, 6 runs (117 atoms): 167 to 436 s each on 16 vCPUs (AMD EPYC, Intel Xeon).", "melt and quench of the film with PET-MAD, 16 runs (147 atoms): 973 to 2,232 s each on 4 vCPUs (AMD EPYC, Intel Xeon).", "relaxation of the sheet on the film with PET-MAD and D3, 16 runs (183 atoms): 476 to 751 s each on 4 vCPUs (AMD EPYC).", "r²SCAN+rVV10 relaxation of the stack in our DFT code, 16 runs (183 atoms): 81 to 248 s each on 16 vCPUs (AMD EPYC, Intel Xeon)."]}